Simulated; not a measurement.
{"formula": "CaHfTi2O7", "space_group": "P-1", "property": "point defect", "of": {"defect": "Co on Hf's site", "site": ["Hf", "2i", 0.4993, 0.7551, 0.9739]}, "method": {"name": "r²SCAN supercell at one k-point, searched from several starting structures in PBEsol, relaxed in VASP, given its energies by single points in our DFT code, corrected for its size, and set against HSE06's band edges", "program": "VASP 6.6.1 for the supercells' structures, with our DFT code for their energies, our DFT code for the band edges and the permittivity, and pydefect 0.10.1 for the correction", "known_error": "Twenty-nine levels of Ti to Cu, nearly all in tetrahedral semiconductors, were 0.2 eV from measured ones on average, but both in gaps of over 3.5 eV were 0.8 too high; formation energies were 0.5 eV off for Schottky and Frenkel pairs, nearly all in halides, and a like calculation of neutral oxygen vacancies was 0.8 eV off. All those tests but the oxygen vacancies' had VASP's energies for the supercells, and not our DFT code's. The cells weren't relaxed again in our DFT code, which would usually change the energies only slightly. A capture's relaxation and emission peak are more sensitive to that."}, "notes": ["No charge more positive than +3 was calculated, though it may reach one, so a level may be missing, and the formation energy too high. Only the nearest neighbours are listed, so longer bonds may be left out. In such a compound of Ti, HSE06's gap may be too wide as well as too narrow, and the levels' depths err with it. The edges' error also passes into the formation energies of charged states, and of those with a shallow or localised carrier.", "The remaining notes are on the crystal's structure and ground state.", "In a wide-gap oxide of Ti, V, Nb, Ta, Mo or W, the gap in r²SCAN is typically 0 to 15% below the measured edge of absorption, by our tests."], "caution": "Some of these results are doubtful; see the notes after them.", "values": {"host_band_gap_eV": 4.63, "stable_charges": [3, 2, 0, -1, -2], "further_charges_may_be_stable": true, "transition_levels": [{"charges": "+3/+2", "above_valence_band_eV": 1.15, "below_conduction_band_eV": 3.48}, {"charges": "+2/0", "above_valence_band_eV": 1.5, "below_conduction_band_eV": 3.13}, {"charges": "0/-1", "above_valence_band_eV": 1.57, "below_conduction_band_eV": 3.06}, {"charges": "-1/-2", "above_valence_band_eV": 2.2, "below_conduction_band_eV": 2.43}], "formation_energy_with_fermi_level_at_valence_band_top_eV": {"+3": -1.87, "+2": -0.72, "+1": 1.08, "0": 2.28, "-1": 3.85, "-2": 6.06}, "formation_energy_with_fermi_level_in_mid_gap_eV": 1.42, "growth_for_these_energies": {"favours_the_defect": "most", "chemical_potentials_from_elements_at_0_K_eV": {"Co": -1.72, "Hf": -9.25}, "in_equilibrium_with": ["O₂ gas at 1000 K and 1 bar", "solid CaTi₂O₅ (structure by analogy)", "solid Co₃O₄ from the Materials Project"]}, "unpaired_electrons": {"+3": 2, "+2": 1, "0": 5, "-1": 4, "-2": 3}, "capture_of_a_carrier": {"charge_before": -1, "captures": "electron", "zero_phonon_line_eV": 2.43, "relaxation_energy_eV": 1.05, "mean_phonon_energy_meV": 62, "huang_rhys_factor": null, "classical_barrier_to_nonradiative_capture_eV": 0.45, "emission_peak_if_radiative_eV": 1.38, "emission_width_at_300_K_eV": 0.66}}, "structure": {"cell": {"a": 7.188, "b": 7.216, "c": 11.335, "alpha": 81.03, "beta": 80.87, "gamma": 60.64}, "sites": [["Ca", "2i", 0.0002, 0.2451, 0.0095], ["Ca", "2i", 0.2527, 0.4995, 0.4998], ["Hf", "2i", 0.2544, 0.9989, 0.4756], ["Hf", "2i", 0.4993, 0.7551, 0.9739], ["Ti", "2i", 0.0838, 0.4774, 0.2531], ["Ti", "2i", 0.1272, 0.8768, 0.2454], ["Ti", "2i", 0.3589, 0.6341, 0.7475], ["Ti", "2i", 0.374, 0.1287, 0.7515], ["O", "2i", 0.0381, 0.882, 0.4178], ["O", "2i", 0.0666, 0.2226, 0.7858], ["O", "2i", 0.0775, 0.838, 0.7825], ["O", "2i", 0.1111, 0.3256, 0.4015], ["O", "2i", 0.1655, 0.3927, 0.1032], ["O", "2i", 0.2111, 0.8764, 0.0706], ["O", "2i", 0.2444, 0.4458, 0.7219], ["O", "2i", 0.2991, 0.5553, 0.2784], ["O", "2i", 0.3397, 0.9248, 0.2933], ["O", "2i", 0.3774, 0.1166, 0.5823], ["O", "2i", 0.3798, 0.705, 0.5734], ["O", "2i", 0.3808, 0.1247, 0.9207], ["O", "2i", 0.3841, 0.5344, 0.9163], ["O", "2i", 0.4438, 0.8353, 0.792]], "relaxed_in": "r²SCAN", "starting_structure": "a guess, made by putting other elements into another crystal's structure, and relaxing or resizing it with learned potentials"}, "ground_state": {"method": "r²SCAN", "program": "our DFT code", "energy_above_hull_meV_per_atom": 0, "magnetic_order": "none"}, "notes_on_the_results": {"notes": ["Charges from +3 to −3 were calculated, in a supercell of 132 atoms whose images lie 12.4 Å apart. There, at one mean-value k-point, away from Γ, VASP relaxed 44 defect structures with PBEsol, and then, with r²SCAN, the best at each charge that the defect held. A relaxation stops, often at its first step in the second functional, once it is predicted to gain under 4 meV more in the first or 8 meV in the second, and that gain is counted. One that runs out of steps may have up to 50 meV left. The size correction (after Kumagai and Oba) uses a static permittivity of 37 to 56 by axis. Of two sites it is on the one that is lowest at a charge of −1, by 0.18 eV in PBEsol. Its other charges were started only there, and on another site its levels may differ.", "Aligned by the mean electrostatic potential, HSE06's valence-band top lies 0.68 eV below r²SCAN's, and its conduction-band bottom 0.56 eV above r²SCAN's, whose gap is 3.39 eV with the supercell's settings. These values leave out spin–orbit coupling, which hardly changes the ground state's gap. Unless it is said below, a deep level stays put while those edges move, so its depth changes by that edge's shift.", "The formation energies and levels are from single points in our DFT code with r²SCAN, at the same k-point, on the structures that VASP relaxed: the perfect cell's and the defect's at charges of +3, +2, +1, 0, −1 and −2. The elements' energies are our DFT code's too, as the chemical potentials are. The structures, the spins, the orbitals that decide which states count and the relaxation that follows a capture are VASP's. So are r²SCAN's own gap and band edges above, and the energy by which the perfect crystal traps a carrier, which therefore compares only roughly with the energies here. Any other structure's energy is VASP's, plus the two codes' difference at the nearest of those charges.", "The level (+2/0) takes more than one electron at once (negative U), and there the charge +1 lies 0.30 eV higher.", "At a charge of −1, with four unpaired electrons and 78% of the atoms' spin on one Co, it has 5 O at 1.85 to 2.18 Å, where Hf had 7 O at 2.02 to 2.37 Å (of which 2 O are now 2.62 to 2.89 Å away). At a charge of −2, with three unpaired electrons and 90% of the atoms' spin on one Co, it has 5 O at 1.99 to 2.20 Å, where Hf had 7 O at 2.02 to 2.37 Å (of which 2 O are now 2.67 to 2.69 Å away), and one Ti atom has moved 0.7 Å towards the defect's site. At a charge of 0, with five unpaired electrons and 67% of the atoms' spin on one Co, it has 5 O at 1.81 to 2.37 Å, where Hf had 7 O at 2.02 to 2.37 Å (of which 2 O are now 2.74 to 2.83 Å away), and lies 0.3 Å off the site. At a charge of +2, with one unpaired electron and 72% of the atoms' spin on one Co, it has 6 O at 1.80 to 2.08 Å, where Hf had 7 O at 2.02 to 2.37 Å (of which 1 O is now 2.84 Å away), and lies 0.4 Å off the site, and one O atom has moved 1.3 Å off its site, and two O have formed a bond of 1.48 Å. At a charge of +3, with two unpaired electrons and 62% of the atoms' spin on one Co, it has 6 O at 1.78 to 2.09 Å, where Hf had 7 O at 2.02 to 2.37 Å (of which 1 O is now 2.80 Å away), and lies 0.4 Å off the site, and one O atom has moved 1.3 Å off its site, and two O have formed a bond of 1.45 Å.", "At a charge of −1 the defect can capture an electron from the conduction-band bottom, which frees 2.43 eV. The atoms then move, by 6.4 amu^½ Å in mass-weighted distance, and give 1.05 eV to phonons, so the emission peaks at 1.38 eV. Of that relaxation, 0.30 eV is the correction for the cell's size, mostly for the ions' polarisation beyond it. The motion and its forces are only those within the cell. By the forces that set off that motion, the phonons' mean energy is 62 meV, and so the Huang–Rhys factor is 17. That makes the band 0.60 eV wide at half its height in the cold, and 0.66 eV at 300 K. The two states' parabolas cross 0.45 eV up, which is the classical barrier to capture without light. Any error in HSE06's gap passes into these energies. Stiff modes rule the phonons' mean energy, and far softer ones the atoms' motion, so that Huang–Rhys factor can't be trusted. This isn't the light of a transition within Co's own d or f shells, which wasn't calculated. The electron is taken from its band's edge, though by this method it first traps itself in this crystal, by 0.59 eV, which would lower the zero-phonon line by as much. In our tests in GaN, this method's emission peaks were 0.15 to 0.9 eV too low.", "At a charge of −3 at least one starting structure didn't settle, or rearranged the whole cell, and is left out. Where Co has a partly filled d or f shell, its levels are less sure, since r²SCAN misplaces such a shell.", "O₂ is taken as no richer than at 1000 K and 1 bar, and all else is at 0 K. With the Fermi level less than 0.62 eV above the valence-band top, or less than 1.60 eV below the conduction-band bottom, its energy is below zero, so it would form until it had pushed the Fermi level back."]}, "run_times": {"this_property": ["Our DFT code, r²SCAN single point (44 atoms, 24 k-points): 7 s on 16 vCPUs (AMD EPYC).", "Our DFT code, HSE06 single point with band energies (44 atoms, 12 k-points, bands at 5 k-points): 4.2 min on 16 vCPUs (AMD EPYC).", "Our DFT code, r²SCAN single point with band energies (44 atoms, 48 k-points, bands at 4 k-points): 13 s on 16 vCPUs (AMD EPYC).", "Our DFT code, r²SCAN DFPT Γ-point phonons, permittivity and Born charges with their ground state (44 atoms, 24 k-points, further k-points of its own for the field's response): 12 min on 16 vCPUs (Intel Xeon).", "pydefect, finite-size charge corrections, 50 runs: 2 to 4 s each on 4 vCPUs, summing to 1.8 min.", "Our DFT code, r²SCAN single point, 7 runs (132 atoms, 1 k-point): from 1.9 min to 7.9 min (both of those: spin-polarised, charged cell) on 4 vCPUs (Intel Xeon), summing to 38 min.", "Its runs, timed or not, include those on the perfect crystal, and any on an element, but not those behind its hull of competing phases."]}}